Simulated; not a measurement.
{"formula": "InGaP2", "space_group": "P-4m2", "property": "point defect", "of": {"defect": "Cr on Ga's site"}, "method": {"name": "r²SCAN supercell at one k-point, searched from several starting structures in PBEsol, corrected for its size, and set against HSE06's band edges, with the energies of the states that are stable or nearly so from a larger supercell of 96 atoms", "program": "VASP 6.6.1, with our DFT code for the band edges and the permittivity, and pydefect 0.10.1 for the correction", "known_error": "Twenty-nine levels of Ti to Cu, nearly all in tetrahedral semiconductors, were 0.2 eV from measured ones on average, but both in gaps of over 3.5 eV were 0.8 too high; formation energies were 0.5 eV off for Schottky and Frenkel pairs, nearly all in halides, and a like calculation of neutral oxygen vacancies was 0.8 eV off; those tests had no larger supercell."}, "notes": ["Charges from +3 to −3 were calculated, in a supercell of 48 atoms whose images lie 10.6 Å apart. There, at one mean-value k-point, away from Γ, VASP relaxed 37 defect structures with PBEsol, and then, with r²SCAN, the best at each charge that the defect held. A relaxation stops, often at its first step in the second functional, once it is predicted to gain under 4 meV more in the first or 8 meV in the second, and that gain is counted. One that runs out of steps may have up to 50 meV left. The size correction (after Kumagai and Oba) uses a static permittivity of 12.2 to 12.3 by axis.", "Where Cr has a partly filled d or f shell, its levels are less sure, since r²SCAN misplaces such a shell.", "The remaining notes are on the crystal's structure and ground state.", "The gap in r²SCAN is typically 20 to 30% too narrow, by our tests."], "caution": "Some of these results are doubtful; see the notes after them.", "values": {"host_band_gap_eV": 1.75, "stable_charges": [1, 0, -1], "transition_levels": [{"charges": "+1/0", "above_valence_band_eV": 0.31, "below_conduction_band_eV": 1.44}, {"charges": "0/-1", "above_valence_band_eV": 0.96, "below_conduction_band_eV": 0.79}], "formation_energy_with_fermi_level_at_valence_band_top_eV": {"+2": 1.57, "+1": 0.95, "0": 1.26, "-1": 2.22, "-2": 4.07}, "formation_energy_with_fermi_level_in_mid_gap_eV": 1.26, "growth_for_these_energies": {"favours_the_defect": "most", "chemical_potentials_from_elements_at_0_K_eV": {"Cr": -0.39, "Ga": -0.3}, "in_equilibrium_with": ["the phases into which the crystal would decompose, in its place", "solid InP from the Materials Project", "solid CrP from the Materials Project"]}, "unpaired_electrons": {"+1": 2, "0": 3, "-1": 4}, "capture_of_a_carrier": {"charge_before": -1, "captures": "hole", "zero_phonon_line_eV": 0.96, "relaxation_energy_eV": 0.17, "mean_phonon_energy_meV": 29, "huang_rhys_factor": 5.8, "classical_barrier_to_nonradiative_capture_eV": 0.95, "emission_peak_if_radiative_eV": 0.8, "emission_width_at_300_K_eV": 0.23}}, "structure": {"cell": {"a": 4.002, "c": 5.718}, "sites": [["In", "1a", 0, 0, 0], ["Ga", "1c", 0.5, 0.5, 0.5], ["P", "2g", 0, 0.5, 0.2714]], "relaxed_in": "r²SCAN", "starting_structure": "an ordered model of a disordered alloy, made by putting other elements into a structure from the Materials Project or the Crystallography Open Database and relaxing it with the learned potential PET-OMat"}, "ground_state": {"method": "r²SCAN", "program": "our DFT code", "energy_above_hull_meV_per_atom": 29, "magnetic_order": "none"}, "notes_on_the_results": {"notes": ["Aligned by the mean electrostatic potential, HSE06's valence-band top lies 0.25 eV below r²SCAN's, and its conduction-band bottom 0.15 eV above r²SCAN's, whose gap is 1.35 eV with the supercell's settings. Unless it is said below, a deep level stays put while those edges move, so its depth changes by that edge's shift.", "With r²SCAN, VASP also relaxed the states that are stable or nearly so in a larger supercell, of 96 atoms whose images lie 14.0 Å apart, and corrected them likewise. That changed their energies by +0.03 eV at +1, −0.03 eV at 0, −0.10 eV at −1 and −0.11 eV at −2. The results include those changes, while the structures, the relaxation that follows a capture and any other state's energy are the first cell's. Counting from the valence-band top, the first cell alone gave (+1/0) at 0.37 eV; (0/−1) at 1.03 eV.", "At a charge of +1, with two unpaired electrons and 81% of the atoms' spin on one Cr, it has 4 P at 2.32 Å, where Ga had 4 P at 2.39 Å. At a charge of 0, with three unpaired electrons and 87% of the atoms' spin on one Cr, it has 4 P at 2.36 to 2.39 Å, where Ga had 4 P at 2.39 Å. At a charge of −1, with four unpaired electrons and 90% of the atoms' spin on one Cr, it has 4 P at 2.41 Å, where Ga had 4 P at 2.39 Å.", "These energies put the crystal 29 meV per atom above its competing phases of other formulas, which is within the functional's error, so it is taken as level with them, which narrows the chemical potentials' range or fixes them.", "At a charge of −1 the defect can capture a hole from the valence-band top, which frees 0.96 eV. The atoms then move, by 2.1 amu^½ Å in mass-weighted distance, and give 0.17 eV to phonons, so the emission peaks at 0.80 eV. Of that relaxation, 0.04 eV is the correction for the cell's size, mostly for the ions' polarisation beyond it. The motion and its forces are only those within the cell. By the forces that set off that motion, the phonons' mean energy is 29 meV, and so the Huang–Rhys factor is 5.8. That makes the band 0.16 eV wide at half its height in the cold, and 0.23 eV at 300 K. The two states' parabolas cross 0.95 eV up, which is the classical barrier to capture without light. Any error in HSE06's gap passes into these energies. Stiff modes rule the phonons' mean energy, so the Huang–Rhys factor is a lower bound. This isn't the light of a transition within Cr's own d or f shells, which wasn't calculated. In our tests in GaN, this method's emission peaks were 0.15 to 0.9 eV too low.", "With the Fermi level at the valence-band top, the formation energy is 2.72 eV at a charge of +3 and 8.59 eV at −3. By these runs those charges are never stable, and in a larger cell the defect may not keep them.", "At a charge of +2, where it isn't stable, the last carriers may be the band's own, which only so small a cell holds near the defect. Only the nearest neighbours are listed, so longer bonds may be left out.", "The remaining notes are on the crystal's structure and ground state.", "Another structure of this formula, one from Alexandria in space group I-42d, lies 17 meV per atom below the crystal."]}, "run_times": {"this_property": ["Our DFT code, r²SCAN single point (4 atoms, 96 k-points): 8 s on 4 vCPUs (Intel Xeon Platinum 8488C).", "Our DFT code, HSE06 single point with band energies (4 atoms, 245 k-points, bands at 1 k-point): 27 s on 16 vCPUs (AMD EPYC).", "Our DFT code, r²SCAN single point with band energies (4 atoms, 245 k-points, bands at 4 k-points): 6 s on 4 vCPUs (AMD EPYC).", "Our DFT code, r²SCAN DFPT Γ-point phonons, permittivity and Born charges with their ground state (4 atoms, 256 k-points, 864-point k-mesh for the density and further k-points of its own for the field's response): 58 s on 4 vCPUs (Intel Xeon 6975P-C).", "pydefect, finite-size charge corrections, 43 runs: 2 to 3 s each on 4 vCPUs (AMD EPYC), summing to 92 s.", "Its runs, timed or not, include those on the perfect crystal, and any on an element, but not those behind its hull of competing phases."]}}